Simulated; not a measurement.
{"material": "Os(0001) on In₂O₃(110) (bixbyite structure)", "family": "metal films on oxides and halides", "design": {"metal": "Os(0001)", "substrate": "In2O3(110)"}, "interface": "Os(0001) on In₂O₃(110) (bixbyite structure)", "metal_structure": "hcp", "model": "A clean film on a clean face, at 0 K. It is strained to a common cell with at least six of its atoms to a layer, and never to a smaller one or a multiple of that, even where the two lattices match, so it usually meets the face at many different sites. The work of adhesion is the work to part them, or twice the metal's surface energy if that is less. The contact angle follows from it by the Young–Dupré equation.", "method": "r²SCAN+rVV10 with PAW at 450 eV, in the DFT code. The learned potential PET-MAD searched for the face's reconstruction and the film's placing, and DFT relaxed the lowest that it found, with the ceramic's lower half held and the film's outer layers rigid. There is no dipole correction. Each material's crystal and surface energy, and an insulator's band edges, were calculated once beforehand, and aren't among this design's timed runs.", "check_against_measurements": {"summary": "The work of adhesion was compared with published wetting, mostly read at second hand (Harding 1970, Ogino 1973, Li 1992, Gladkikh 2015, and others). Nearly all is of liquid drops, whose works were divided by 0.78, the median ratio of the liquids' measured tensions to the calculated surface energies. On 46 pairs, changes were 0.73 J/m² off, against 0.84 for predicting none, but changes of substrate alone were no better than predicting none, and Fe, Co and Ni on silica came out about 1 J/m² too low. So the least change is supported only for a change of metal. A single contact angle, fitted to all pairs, does better, at 0.60. Pairs that reacted in the laboratory were left out, though some are allowed here, such as Ti on MgO. The angle was not scored, and the height and the barrier are unchecked. Three pairs that were found later, on Y₂O₃ and BaTiO₃, were missed by 0.4 to 0.6 J/m², and leave those figures nearly as they are. Only 16 of the listed crystals were compared, so the rest are unchecked, as are films of Sb, Bi and compounds.", "properties": {"work of adhesion": {"bar": "missed, with an error in a change of 0.73 J/m² where at most 0.45 was allowed, and 73% of signs right where 80% were needed", "least_change_taken_as_resolved": "0.8 J/m²"}}, "failed": {"a work of adhesion's change between two substrates": "an error in a change of 0.68 J/m², against a bar of 0.45 and 0.60 for predicting no change"}}, "warnings": ["A barrier below about 1 eV may be no barrier at all, since r²SCAN's Fermi level stops near its own conduction edge, which lies up to 0.8 eV below HSE06's."], "work_of_adhesion_J_per_m2": 1.91, "work_to_part_J_per_m2": 1.91, "work_to_part_before_sides_relax_J_per_m2": 2.76, "work_to_part_by_PET_MAD_J_per_m2": 1.36, "given_back_as_sides_relax_J_per_m2": {"film": 0.12, "ceramic": 0.73}, "contact_angle_degrees": 118, "metal_surface_energy_J_per_m2": 3.64, "ceramic_surface_energy_mean_of_both_faces_J_per_m2": 1.53, "first_layer_above_highest_ceramic_atom_angstrom": 1.81, "first_layer_to_nearest_ceramic_atom": {"Os–O": {"least_angstrom": 2.08, "mean_angstrom": 2.75, "film_atoms": 22, "film_atoms_near_the_least": 9, "near_means_within_angstrom": 0.35}, "Os–In": {"least_angstrom": 2.56, "mean_angstrom": 3.05, "film_atoms": 22, "film_atoms_near_the_least": 10, "near_means_within_angstrom": 0.35}}, "in_the_top_angstrom_of_a_cell_of_the_bare_face": "6 O and 4 In", "area_angstrom2": 145.1, "film_principal_strains": [0.0437, -0.0213], "angle_as_laid_between_film_shortest_in_plane_bond_and_face_shortest_repeat_degrees": 8.0, "k_mesh": [3, 2, 1], "electron_barrier_with_HSE06_edges_eV": 0.01, "ceramic_HSE06_gap_on_its_mesh_eV": 2.65, "barrier_range_over_the_middle_atoms_eV": 0.5, "barrier_definition": "The bulk's HSE06 conduction edge, lined up on the electrostatic potential at the slab's middle atoms, less the slab's r²SCAN+rVV10 Fermi level. The range is the span of those atoms' line-ups. That span is between single sites of a thin, relaxed slab, and isn't the mean's error. In 173 test designs the innermost atoms alone moved the mean by at most about 0.25 eV.", "bulk_HSE06_and_r2SCAN_edges_seconds_on_16_CPUs": 905, "structure_relaxed_by_PET_MAD": {"cell_angstrom": [[5.848, 8.27, 0.0], [-11.695, 8.27, 0.0], [0.0, 0.0, 32.713]], "elements": ["O", "O", "O", "O", "In", "In", "O", "O", "In", "In", "In", "In", "O", "O", "In", "In", "O", "O", "O", "O", "In", "In", "O", "O", "O", "O", "O", "O", "In", "In", "In", "In", "O", "O", "O", "O", "O", "O", "In", "In", "O", "O", "O", "O", "In", "In", "O", "O", "In", "In", "In", "In", "O", "O", "In", "In", "O", "O", "O", "O", "In", "In", "O", "O", "O", "O", "O", "O", "In", "In", "In", "In", "O", "O", "O", "O", "O", "O", "In", "In", "O", "O", "O", "O", "In", "In", "O", "O", "In", "In", "In", "In", "O", "O", "In", "In", "O", "O", "O", "O", "In", "In", "O", "O", "O", "O", "O", "O", "In", "In", "In", "In", "O", "O", "O", "O", "O", "O", "In", "In", "O", "O", "O", "O", "In", "In", "O", "O", "In", "In", "In", "In", "O", "O", "In", "In", "O", "O", "O", "O", "In", "In", "O", "O", "O", "O", "O", "O", "In", "In", "In", "In", "O", "O", "O", "O", "O", "O", "In", "In", "Os", "Os", "Os", "Os", "Os", "Os", "Os", "Os", "Os", "Os", "Os", "Os", "Os", "Os", "Os", "Os", "Os", "Os", "Os", "Os", "Os", "Os", "Os", "Os", "Os", "Os", "Os", "Os", "Os", "Os", "Os", "Os", "Os", "Os", "Os", "Os", "Os", "Os", "Os", "Os", "Os", "Os", "Os", "Os", "Os", "Os", "Os", "Os", "Os", "Os", "Os", "Os", "Os", "Os", "Os", "Os", "Os", "Os", "Os", "Os", "Os", "Os", "Os", "Os", "Os", "Os", "Os", "Os", "Os", "Os", "Os", "Os", "Os", "Os", "Os", "Os", "Os", "Os", "Os", "Os", "Os", "Os", "Os", "Os", "Os", "Os", "Os", "Os"], "positions_angstrom": [[-5.221, 8.37, 5.5], [3.55, 8.37, 5.5], [-7.953, 10.324, 5.558], [0.818, 10.324, 5.558], [-10.026, 10.097, 5.794], [-1.255, 10.097, 5.794], [-5.594, 14.026, 5.714], [-2.67, 5.756, 5.714], [-7.319, 8.248, 5.914], [1.453, 8.248, 5.914], [-1.456, 4.133, 5.922], [-4.379, 12.403, 5.922], [-0.337, 2.392, 5.707], [-3.261, 10.662, 5.707], [4.131, 6.4, 6.093], [-4.64, 6.4, 6.093], [2.006, 6.178, 6.046], [-6.766, 6.178, 6.046], [-0.716, 8.102, 6.023], [-9.488, 8.102, 6.023], [-4.563, 9.436, 7.237], [-1.639, 1.166, 7.237], [-0.419, 5.175, 7.426], [-3.342, 13.445, 7.426], [1.941, 2.932, 7.524], [-0.983, 11.202, 7.524], [-5.404, 11.446, 7.482], [-2.48, 3.176, 7.482], [-7.52, 11.087, 7.577], [1.252, 11.087, 7.577], [-1.666, 6.943, 7.495], [-4.59, 15.213, 7.495], [-7.813, 13.185, 7.729], [-4.889, 4.915, 7.729], [-6.687, 9.05, 7.808], [2.084, 9.05, 7.808], [5.048, 7.526, 7.733], [-3.724, 7.526, 7.733], [1.675, 5.075, 7.827], [-7.096, 5.075, 7.827], [-9.633, 8.266, 9.02], [-0.861, 8.266, 9.02], [-3.616, 10.112, 9.082], [-0.692, 1.842, 9.082], [-1.258, 3.982, 9.168], [-4.182, 12.252, 9.168], [2.256, 6.555, 9.336], [-6.516, 6.555, 9.336], [1.457, 2.078, 9.428], [-1.467, 10.348, 9.428], [-7.294, 14.472, 9.388], [-4.37, 6.202, 9.388], [-5.154, 14.119, 9.417], [-2.23, 5.849, 9.417], [-7.517, 8.417, 9.639], [1.255, 8.417, 9.639], [-8.092, 10.565, 9.661], [0.68, 10.565, 9.661], [0.834, 4.162, 9.713], [-2.09, 12.432, 9.713], [-1.653, 7.364, 10.9], [-4.577, 15.634, 10.9], [-7.909, 13.163, 11.02], [-4.986, 4.893, 11.02], [-4.985, 11.644, 11.035], [-2.061, 3.374, 11.035], [4.91, 7.481, 11.066], [-3.862, 7.481, 11.066], [-4.188, 9.584, 11.177], [-1.264, 1.314, 11.177], [1.66, 5.449, 11.177], [-7.112, 5.449, 11.177], [-6.275, 9.175, 11.279], [2.497, 9.175, 11.279], [-10.742, 9.514, 11.336], [-1.97, 9.514, 11.336], [0.427, 7.261, 11.34], [-8.344, 7.261, 11.34], [-7.112, 11.231, 11.419], [-4.188, 2.961, 11.419], [0.715, 4.23, 12.691], [-2.256, 12.526, 12.664], [-1.955, 6.222, 12.709], [-4.896, 14.503, 12.719], [-7.114, 14.344, 12.722], [-4.182, 6.063, 12.709], [-8.34, 10.211, 12.968], [0.437, 10.178, 12.921], [-1.446, 4.126, 12.984], [-4.397, 12.403, 12.994], [-7.31, 8.282, 12.948], [1.468, 8.266, 12.946], [2.499, 6.355, 13.045], [-6.268, 6.369, 13.042], [1.269, 2.18, 13.246], [-1.656, 10.472, 13.192], [-3.884, 10.306, 13.24], [-0.93, 2.02, 13.258], [-6.542, 12.308, 13.383], [-3.594, 4.025, 13.313], [1.272, 5.302, 14.521], [-1.674, 13.574, 14.491], [-6.294, 9.304, 14.64], [2.508, 9.278, 14.6], [4.889, 7.014, 14.64], [-3.867, 7.019, 14.616], [0.443, 7.342, 14.653], [-8.356, 7.36, 14.621], [-1.646, 6.932, 14.737], [-4.591, 15.233, 14.743], [-7.518, 11.126, 14.83], [1.274, 11.097, 14.744], [-10.738, 9.086, 14.997], [-1.97, 9.045, 14.846], [-0.852, 4.859, 14.988], [-3.801, 13.151, 15.006], [2.059, 3.385, 15.041], [-0.843, 11.654, 14.9], [-4.193, 9.151, 14.976], [-1.256, 0.878, 15.005], [-6.722, 12.383, 16.538], [-3.813, 4.149, 16.278], [2.332, 5.958, 16.289], [-6.52, 5.97, 16.26], [1.655, 8.143, 16.267], [-7.146, 8.12, 16.261], [-0.743, 2.394, 16.564], [-3.644, 10.637, 16.507], [4.4, 6.23, 16.643], [-4.394, 6.199, 16.547], [-10.246, 10.437, 16.695], [-1.456, 10.358, 16.501], [-8.121, 9.988, 16.667], [0.701, 10.006, 16.61], [-4.595, 12.491, 16.89], [-1.702, 4.254, 16.895], [-2.229, 6.355, 16.824], [-5.193, 14.739, 16.802], [3.753, 8.283, 16.908], [-5.028, 8.213, 16.891], [-7.422, 11.222, 18.253], [-4.766, 3.295, 18.056], [-10.757, 9.346, 18.462], [-1.94, 9.063, 18.075], [0.723, 7.373, 17.984], [-8.102, 7.427, 17.997], [2.275, 3.593, 18.492], [-1.01, 11.736, 18.091], [1.642, 5.545, 18.279], [-7.224, 5.516, 18.233], [-4.005, 9.36, 18.29], [-1.313, 1.34, 18.327], [-0.359, 4.535, 18.608], [-3.655, 13.276, 18.626], [3.922, 5.955, 18.909], [-4.907, 5.515, 18.615], [-5.368, 10.946, 18.639], [-2.773, 3.134, 18.624], [-1.279, 7.151, 18.474], [-10.131, 7.246, 18.455], [3.8, 14.431, 20.85], [2.816, 11.643, 20.687], [1.673, 9.092, 20.818], [6.448, 14.784, 20.819], [2.206, 16.607, 20.817], [1.147, 13.931, 20.668], [0.075, 11.307, 20.799], [4.884, 17.02, 20.836], [-0.418, 16.188, 20.812], [-1.495, 13.645, 20.914], [-2.526, 10.961, 20.826], [-2.014, 18.403, 20.808], [-3.017, 15.918, 20.856], [-4.09, 13.195, 20.699], [0.616, 18.938, 20.728], [-3.622, 20.56, 20.694], [-4.705, 18.03, 20.724], [-5.744, 15.462, 20.836], [-1.002, 21.218, 20.737], [-6.275, 20.512, 20.659], [-7.377, 17.618, 20.869], [-8.379, 15.082, 20.735], [3.66, 15.961, 22.921], [2.579, 13.274, 22.846], [1.547, 10.706, 22.848], [6.315, 16.344, 22.9], [2.056, 18.234, 22.859], [1.009, 15.533, 22.876], [-0.032, 12.943, 22.89], [-1.124, 10.309, 22.928], [-0.57, 17.823, 22.873], [-1.638, 15.235, 22.94], [-2.75, 12.535, 22.899], [-2.188, 20.082, 22.843], [-3.27, 17.475, 22.904], [-4.306, 14.789, 22.87], [0.457, 20.487, 22.819], [-3.78, 22.308, 22.832], [-4.864, 19.697, 22.806], [-5.891, 17.072, 22.904], [-6.992, 14.451, 22.893], [5.257, 13.673, 22.868], [4.207, 11.092, 22.839], [-8.595, 16.666, 22.924], [3.826, 14.325, 25.058], [2.762, 11.694, 25.058], [1.699, 9.062, 25.058], [6.484, 14.701, 25.058], [2.231, 16.58, 25.058], [1.167, 13.949, 25.058], [0.104, 11.318, 25.058], [4.889, 16.956, 25.058], [-0.427, 16.204, 25.058], [-1.491, 13.573, 25.058], [-2.554, 10.942, 25.058], [-2.022, 18.46, 25.058], [-3.086, 15.828, 25.058], [-4.149, 13.197, 25.058], [0.636, 18.836, 25.058], [-3.617, 20.715, 25.058], [-4.68, 18.084, 25.058], [-5.744, 15.453, 25.058], [-0.959, 21.091, 25.058], [-6.275, 20.339, 25.058], [-7.338, 17.708, 25.058], [-8.402, 15.077, 25.058], [3.648, 15.954, 27.213], [2.585, 13.322, 27.213], [1.522, 10.691, 27.213], [6.306, 16.33, 27.213], [2.053, 18.209, 27.213], [0.99, 15.578, 27.213], [-0.073, 12.947, 27.213], [-1.136, 10.315, 27.213], [-0.605, 17.833, 27.213], [-1.668, 15.202, 27.213], [-2.731, 12.571, 27.213], [-2.2, 20.089, 27.213], [-3.263, 17.458, 27.213], [-4.326, 14.826, 27.213], [0.459, 20.465, 27.213], [-3.794, 22.344, 27.213], [-4.858, 19.713, 27.213], [-5.921, 17.082, 27.213], [-6.984, 14.45, 27.213], [5.243, 13.698, 27.213], [4.18, 11.067, 27.213], [-8.579, 16.706, 27.213]]}, "structure_relaxed_by_DFT": {"cell_angstrom": [[5.848, 8.27, 0.0], [-11.695, 8.27, 0.0], [0.0, 0.0, 32.713]], "elements": ["O", "O", "O", "O", "In", "In", "O", "O", "In", "In", "In", "In", "O", "O", "In", "In", "O", "O", "O", "O", "In", "In", "O", "O", "O", "O", "O", "O", "In", "In", "In", "In", "O", "O", "O", "O", "O", "O", "In", "In", "O", "O", "O", "O", "In", "In", "O", "O", "In", "In", "In", "In", "O", "O", "In", "In", "O", "O", "O", "O", "In", "In", "O", "O", "O", "O", "O", "O", "In", "In", "In", "In", "O", "O", "O", "O", "O", "O", "In", "In", "O", "O", "O", "O", "In", "In", "O", "O", "In", "In", "In", "In", "O", "O", "In", "In", "O", "O", "O", "O", "In", "In", "O", "O", "O", "O", "O", "O", "In", "In", "In", "In", "O", "O", "O", "O", "O", "O", "In", "In", "O", "O", "O", "O", "In", "In", "O", "O", "In", "In", "In", "In", "O", "O", "In", "In", "O", "O", "O", "O", "In", "In", "O", "O", "O", "O", "O", "O", "In", "In", "In", "In", "O", "O", "O", "O", "O", "O", "In", "In", "Os", "Os", "Os", "Os", "Os", "Os", "Os", "Os", "Os", "Os", "Os", "Os", "Os", "Os", "Os", "Os", "Os", "Os", "Os", "Os", "Os", "Os", "Os", "Os", "Os", "Os", "Os", "Os", "Os", "Os", "Os", "Os", "Os", "Os", "Os", "Os", "Os", "Os", "Os", "Os", "Os", "Os", "Os", "Os", "Os", "Os", "Os", "Os", "Os", "Os", "Os", "Os", "Os", "Os", "Os", "Os", "Os", "Os", "Os", "Os", "Os", "Os", "Os", "Os", "Os", "Os", "Os", "Os", "Os", "Os", "Os", "Os", "Os", "Os", "Os", "Os", "Os", "Os", "Os", "Os", "Os", "Os", "Os", "Os", "Os", "Os", "Os", "Os"], "positions_angstrom": [[-5.221, 8.37, 5.5], [3.55, 8.37, 5.5], [-7.953, 10.324, 5.558], [0.818, 10.324, 5.558], [-10.026, 10.097, 5.794], [-1.255, 10.097, 5.794], [-5.594, 14.026, 5.714], [-2.67, 5.756, 5.714], [-7.319, 8.248, 5.914], [1.453, 8.248, 5.914], [-1.456, 4.133, 5.922], [-4.379, 12.403, 5.922], [-0.337, 2.392, 5.707], [-3.261, 10.662, 5.707], [4.131, 6.4, 6.093], [-4.64, 6.4, 6.093], [2.006, 6.178, 6.046], [-6.766, 6.178, 6.046], [-0.716, 8.102, 6.023], [-9.488, 8.102, 6.023], [-4.563, 9.436, 7.237], [-1.639, 1.166, 7.237], [-0.419, 5.175, 7.426], [-3.342, 13.445, 7.426], [1.941, 2.932, 7.524], [-0.983, 11.202, 7.524], [-5.404, 11.446, 7.482], [-2.48, 3.176, 7.482], [-7.52, 11.087, 7.577], [1.252, 11.087, 7.577], [-1.666, 6.943, 7.495], [-4.59, 15.213, 7.495], [-7.813, 13.185, 7.729], [-4.889, 4.915, 7.729], [-6.687, 9.05, 7.808], [2.084, 9.05, 7.808], [5.048, 7.526, 7.733], [-3.724, 7.526, 7.733], [1.675, 5.075, 7.827], [-7.096, 5.075, 7.827], [-9.633, 8.266, 9.02], [-0.861, 8.266, 9.02], [-3.616, 10.112, 9.082], [-0.692, 1.842, 9.082], [-1.258, 3.982, 9.168], [-4.182, 12.252, 9.168], [2.256, 6.555, 9.336], [-6.516, 6.555, 9.336], [1.457, 2.078, 9.428], [-1.467, 10.348, 9.428], [-7.294, 14.472, 9.388], [-4.37, 6.202, 9.388], [-5.154, 14.119, 9.417], [-2.23, 5.849, 9.417], [-7.517, 8.417, 9.639], [1.255, 8.417, 9.639], [-8.092, 10.565, 9.661], [0.68, 10.565, 9.661], [0.834, 4.162, 9.713], [-2.09, 12.432, 9.713], [-1.653, 7.364, 10.9], [-4.577, 15.634, 10.9], [-7.909, 13.163, 11.02], [-4.986, 4.893, 11.02], [-4.985, 11.644, 11.035], [-2.061, 3.374, 11.035], [4.91, 7.481, 11.066], [-3.862, 7.481, 11.066], [-4.188, 9.584, 11.177], [-1.264, 1.314, 11.177], [1.66, 5.449, 11.177], [-7.112, 5.449, 11.177], [-6.275, 9.175, 11.279], [2.497, 9.175, 11.279], [-10.742, 9.514, 11.336], [-1.97, 9.514, 11.336], [0.427, 7.261, 11.34], [-8.344, 7.261, 11.34], [-7.112, 11.231, 11.419], [-4.188, 2.961, 11.419], [0.708, 4.23, 12.669], [-2.262, 12.523, 12.64], [-1.954, 6.217, 12.689], [-4.895, 14.494, 12.696], [-7.113, 14.338, 12.722], [-4.182, 6.056, 12.714], [-8.348, 10.214, 12.942], [0.432, 10.176, 12.899], [-1.448, 4.121, 12.994], [-4.399, 12.397, 13.006], [-7.312, 8.285, 12.948], [1.468, 8.266, 12.952], [2.498, 6.35, 13.025], [-6.27, 6.364, 13.019], [1.267, 2.182, 13.255], [-1.657, 10.472, 13.194], [-3.884, 10.299, 13.22], [-0.934, 2.015, 13.238], [-6.546, 12.3, 13.362], [-3.597, 4.016, 13.296], [1.265, 5.306, 14.513], [-1.687, 13.571, 14.479], [-6.293, 9.303, 14.598], [2.511, 9.276, 14.576], [4.889, 7.005, 14.608], [-3.864, 7.01, 14.591], [0.442, 7.338, 14.637], [-8.367, 7.351, 14.582], [-1.647, 6.933, 14.729], [-4.594, 15.23, 14.736], [-7.521, 11.127, 14.82], [1.271, 11.091, 14.738], [-10.742, 9.084, 14.975], [-1.968, 9.038, 14.819], [-0.854, 4.861, 14.973], [-3.808, 13.143, 14.99], [2.049, 3.395, 15.002], [-0.847, 11.657, 14.865], [-4.196, 9.141, 14.961], [-1.254, 0.868, 14.99], [-6.73, 12.359, 16.503], [-3.82, 4.139, 16.244], [2.332, 5.957, 16.274], [-6.528, 5.98, 16.219], [1.659, 8.145, 16.261], [-7.157, 8.122, 16.229], [-0.761, 2.404, 16.509], [-3.65, 10.623, 16.453], [4.403, 6.196, 16.622], [-4.404, 6.183, 16.536], [-10.254, 10.481, 16.69], [-1.47, 10.372, 16.486], [-8.141, 9.982, 16.591], [0.69, 10.001, 16.565], [-4.601, 12.462, 16.903], [-1.722, 4.253, 16.896], [-2.238, 6.354, 16.784], [-5.202, 14.723, 16.761], [3.762, 8.253, 16.862], [-5.039, 8.208, 16.828], [-7.42, 11.138, 18.227], [-4.775, 3.269, 18.048], [-10.784, 9.394, 18.422], [-1.945, 9.094, 18.058], [0.692, 7.363, 17.945], [-8.151, 7.437, 17.93], [2.28, 3.606, 18.416], [-1.034, 11.752, 18.057], [1.628, 5.542, 18.26], [-7.24, 5.536, 18.198], [-4.04, 9.326, 18.265], [-1.338, 1.341, 18.274], [-0.349, 4.514, 18.611], [-3.68, 13.296, 18.611], [4.035, 5.899, 18.921], [-4.886, 5.494, 18.567], [-5.324, 10.987, 18.58], [-2.761, 3.167, 18.582], [-1.318, 7.173, 18.433], [-10.165, 7.286, 18.404], [3.812, 14.43, 20.797], [2.823, 11.643, 20.666], [1.69, 9.111, 20.747], [6.44, 14.795, 20.753], [2.207, 16.616, 20.762], [1.161, 13.945, 20.627], [0.09, 11.321, 20.75], [4.885, 17.012, 20.774], [-0.419, 16.164, 20.748], [-1.472, 13.634, 20.85], [-2.518, 10.966, 20.764], [-2.008, 18.412, 20.755], [-3.021, 15.905, 20.793], [-4.092, 13.21, 20.668], [0.623, 18.933, 20.685], [-3.607, 20.544, 20.66], [-4.691, 18.05, 20.674], [-5.732, 15.461, 20.768], [-1.0, 21.236, 20.679], [-6.269, 20.489, 20.633], [-7.36, 17.639, 20.819], [-8.362, 15.105, 20.673], [3.661, 15.965, 22.844], [2.586, 13.299, 22.789], [1.547, 10.708, 22.789], [6.324, 16.349, 22.806], [2.058, 18.228, 22.797], [1.023, 15.559, 22.805], [-0.033, 12.96, 22.829], [-1.119, 10.325, 22.831], [-0.576, 17.84, 22.803], [-1.639, 15.216, 22.853], [-2.731, 12.567, 22.823], [-2.18, 20.088, 22.784], [-3.256, 17.487, 22.827], [-4.31, 14.804, 22.796], [0.465, 20.489, 22.764], [-3.771, 22.332, 22.764], [-4.862, 19.704, 22.756], [-5.893, 17.07, 22.83], [-6.99, 14.462, 22.825], [5.261, 13.678, 22.797], [4.209, 11.098, 22.787], [-8.583, 16.691, 22.846], [3.832, 14.34, 24.938], [2.768, 11.709, 24.938], [1.705, 9.078, 24.938], [6.49, 14.716, 24.938], [2.237, 16.596, 24.938], [1.173, 13.964, 24.938], [0.11, 11.333, 24.938], [4.895, 16.972, 24.938], [-0.421, 16.22, 24.938], [-1.485, 13.589, 24.938], [-2.548, 10.957, 24.938], [-2.016, 18.475, 24.938], [-3.08, 15.844, 24.938], [-4.143, 13.213, 24.938], [0.642, 18.851, 24.938], [-3.611, 20.731, 24.938], [-4.674, 18.1, 24.938], [-5.738, 15.468, 24.938], [-0.953, 21.107, 24.938], [-6.269, 20.355, 24.938], [-7.332, 17.724, 24.938], [-8.396, 15.092, 24.938], [3.654, 15.969, 27.094], [2.591, 13.338, 27.094], [1.528, 10.707, 27.094], [6.312, 16.345, 27.094], [2.059, 18.225, 27.094], [0.996, 15.594, 27.094], [-0.067, 12.962, 27.094], [-1.13, 10.331, 27.094], [-0.599, 17.849, 27.094], [-1.662, 15.218, 27.094], [-2.725, 12.586, 27.094], [-2.194, 20.104, 27.094], [-3.257, 17.473, 27.094], [-4.32, 14.842, 27.094], [0.465, 20.48, 27.094], [-3.788, 22.36, 27.094], [-4.852, 19.728, 27.094], [-5.915, 17.097, 27.094], [-6.978, 14.466, 27.094], [5.249, 13.714, 27.094], [4.186, 11.083, 27.094], [-8.573, 16.721, 27.094]]}, "notes_on_the_results": {"warnings": ["The ceramic's top, from which the height is taken, is at its highest O, and 0.41 Å above the bare face's. Of the atoms in its outer 1 Å, 4 of 12 O have risen by 0.22 to 0.44 Å, 3 of 8 In have risen by 0.13 to 0.18 Å and 4 of 12 O have sunk by 0.13 to 0.30 Å. The rest have kept their heights within 0.1 Å."]}, "run_times": ["search of a film's placings with PET-MAD (248 atoms): 435 s on 16 vCPUs (AMD EPYC).", "r²SCAN+rVV10 relaxation of a slab (248 atoms): 1,144 s on 60 vCPUs (AMD EPYC).", "r²SCAN+rVV10 relaxation of a slab, 4 runs (88 to 160 atoms): 62 to 1,975 s each on 16 vCPUs (AMD EPYC).", "r²SCAN+rVV10 levels of a slab (248 atoms): 134 s on 60 vCPUs (AMD EPYC)."]}